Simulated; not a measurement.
{"formula": "C8H8O2", "space_group": "P-1", "property": "effective masses", "method": {"name": "r²SCAN+rVV10 without spin–orbit coupling or phonons, as the bare bands' conductivity masses, averaged over each edge's carriers at 300 K", "program": "The DFT code and BoltzTraP2 26.3.1", "known_error": "We have no test on crystals of molecules, whose masses depend strongly on the functional, and whose real carriers often hop as small polarons."}, "notes": ["A carrier's mass is the harmonic mean over directions.", "The distance to the next band is the least at one k-point, among the states within 0.1 eV of the edge.", "Values are capped at 50 mₑ. A heavier mass is only rough, and the interpolation's noise can make it far too light.", "Coordinates of k are in the reciprocal axes of the conventional cell.", "The remaining notes are on the crystal's structure and ground state.", "In a crystal of molecules, the gap in r²SCAN+rVV10 was typically 35 to 45% narrower than by G₀W₀ in our tests."], "structure": {"cell": {"a": 7.12, "b": 7.224, "c": 7.805, "alpha": 95.94, "beta": 108.78, "gamma": 118.36}, "sites": [["C", "2i", 0.0841, 0.3862, 0.1583], ["C", "2i", 0.1653, 0.3133, 0.3244], ["C", "2i", 0.1892, 0.1326, 0.2985], ["C", "2i", 0.2185, 0.4235, 0.5076], ["C", "2i", 0.2634, 0.063, 0.4506], ["C", "2i", 0.2909, 0.3539, 0.6604], ["C", "2i", 0.3139, 0.1728, 0.6329], ["C", "2i", 0.3912, 0.0958, 0.7923], ["H", "2i", 0.105, 0.7287, 0.9301], ["H", "2i", 0.1141, 0.5494, 0.2047], ["H", "2i", 0.1515, 0.0476, 0.1574], ["H", "2i", 0.1747, 0.3908, 0.0678], ["H", "2i", 0.2072, 0.5678, 0.5313], ["H", "2i", 0.2838, 0.9242, 0.4305], ["H", "2i", 0.3332, 0.441, 0.8021], ["H", "2i", 0.4821, 0.1405, 0.0595], ["O", "2i", 0.4249, 0.9435, 0.7734], ["O", "2i", 0.4242, 0.2017, 0.9581]], "relaxed_in": "r²SCAN+rVV10", "starting_structure": "a measured one from the Crystallography Open Database"}, "values": {"electron_mass_mₑ": 2.3, "electron_masses_by_direction_mₑ": {"at 6° from [101]": 1.2, "at 10° from [10−1]": 2.6, "at 4° from the normal to the ac plane": 15}, "electron_density_of_states_mass_mₑ": 3.3, "effective_density_of_conduction_states_at_300_K_per_cm3": 1.5e+20, "conduction_bottom_at": "zone-boundary point k = (0, 0.5, −0.5)", "distance_to_the_next_conduction_band_eV": 0.47, "hole_mass_mₑ": 2.8, "hole_masses_by_direction_mₑ": {"along [110]": 0.96, "at 2° from [1−10]": 22, "normal to the ab plane": "over 50"}, "hole_density_of_states_mass_mₑ": 7.6, "effective_density_of_valence_states_at_300_K_per_cm3": 5.2e+20, "valence_top_at": "zone-boundary point k = (0.5, −0.5, 0)", "distance_to_the_next_valence_band_eV": 0.28}, "ground_state": {"method": "r²SCAN+rVV10", "program": "dft", "energy_above_hull_meV_per_atom": 134, "magnetic_order": "none"}, "notes_on_the_results": {"notes": ["Holes, whose edge lies at the zone-boundary point k = (0.5, −0.5, 0): 0.96 mₑ along [110], 22.4 at 2° from [1−10] and 150 normal to the ab plane, with a harmonic mean of 2.75. Their density-of-states mass, with all bands and valleys, is 7.58 mₑ. At the edge's own wavevector, the next band lies 0.45 eV lower. Among the states within 0.1 eV of the edge, that vertical distance falls to about 0.28 eV.", "The remaining notes are on the crystal's structure and ground state.", "Its volume ends 6% smaller than in the measured structure from which it began. The calculation leaves out thermal and zero-point expansion."]}, "run_times": {"this_property": ["r²SCAN+rVV10 single point with band energies, 5 runs (36 atoms, 36 k-points): from 9 s (bands at 92 k-points) to 18 s (bands at 320 k-points) on 16 vCPUs (AMD EPYC), summing to 70 s.", "BoltzTraP2, band interpolation and Boltzmann transport (36 atoms, 5 bands, 617 irreducible k-points): 7 s on 4 vCPUs (AMD EPYC).", "Together these used 19 vCPU-minutes."]}}